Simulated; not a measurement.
{"formula": "Sr2GaGeN", "space_group": "P2_1/m", "property": "quasiparticle band gap", "method": {"name": "G₀W₀ from HSE06, without phonons or spin–orbit coupling, but for the values that name the coupling", "program": "dft", "known_error": "In our tests on six crystals whose gaps in r²SCAN are too narrow to start from, G₀W₀ from HSE06 without spin–orbit coupling was 0.1 to 0.5 eV wider than the measured gap."}, "notes": ["For the gap with spin–orbit coupling, each band edge is moved as the coupling moves it in r²SCAN.", "The DFT code gives the quasiparticle levels, and our own scripts extrapolate them in plane waves and k-points and interpolate them onto a denser mesh of k-points.", "Coordinates of k are in the reciprocal axes of the conventional cell."], "structure": {"cell": {"a": 6.915, "b": 4.065, "c": 8.772, "beta": 108.63}, "sites": [["Sr", "2e", 0.1871, 0.25, 0.3776], ["Sr", "2e", 0.2016, 0.25, 0.9661], ["Ga", "2e", 0.5351, 0.25, 0.7533], ["Ge", "2e", 0.6747, 0.25, 0.2987], ["N", "2e", 0.8224, 0.25, 0.8293]], "relaxed_in": "r²SCAN", "starting_structure": "a calculated one from the Materials Project"}, "values": {"band_gap_eV": 0.84, "gap_type": "indirect", "valence_top_at": "Γ", "conduction_bottom_at": "zone-boundary point k = (0.5, 0.5, −0.5)", "least_direct_gap_eV": 1.55, "least_direct_gap_at": "Γ", "numerical_error_eV": 0.06, "quasiparticle_weight_at_valence_top": 0.77, "quasiparticle_weight_at_conduction_bottom": 0.77, "gap_between_the_same_states_in_HSE06_eV": 0.51, "gap_between_the_same_states_with_bare_exchange_eV": 4.8, "band_gap_with_spin_orbit_eV": 0.84, "least_direct_gap_with_spin_orbit_eV": 1.55}, "ground_state": {"method": "r²SCAN", "program": "dft", "energy_above_hull_meV_per_atom": 0, "band_gap_eV": 0.22, "magnetic_order": "none"}, "notes_on_the_results": {"notes": ["On 64 k-points, with the screening and the empty bands cut off at 100 eV, G₀W₀'s gap is an unconverged 0.64 eV. Extrapolating the mesh, from 32 and 64 points, changes that by +0.01 eV. Extrapolating the basis, by runs with harder PAW files and cutoffs of up to 260 eV on a coarser mesh, and by a remainder that is fitted to higher cutoffs in small cells, changes it by +0.19 eV. The numerical error is about ±0.06 eV, mostly from the basis.", "Spin–orbit coupling changes r²SCAN's gap by under 0.02 eV."]}, "run_times": {"this_property": ["G₀W₀@HSE06 quasiparticle energies with their ground state, 4 runs (10 atoms): from 29 s (2 k-points, 631 bands, 105 eV screening cutoff) to 92 s (2 k-points, 2,284 bands, 260 eV screening cutoff) on 16 vCPUs (AMD EPYC), summing to 3.3 min.", "G₀W₀@HSE06 quasiparticle energies with their ground state (10 atoms, 64 k-points, 583 bands, 100 eV screening cutoff): 61 s on 60 vCPUs (Intel Xeon).", "G₀W₀@HSE06 quasiparticle energies with their ground state (10 atoms, 2 k-points, 583 bands, 100 eV screening cutoff): 16 s on 4 vCPUs (AMD EPYC).", "r²SCAN single point with band energies, 2 runs (10 atoms, 96 k-points): 10 s (bands at 3 k-points) and 14 s (bands at 20 k-points) on 4 vCPUs (AMD EPYC).", "r²SCAN+SOC single point with band energies (10 atoms, 60 k-points, with a search for the band edges over many further k-points): 13 s on 16 vCPUs (AMD EPYC).", "Together these used 2.0 vCPU-hours."]}}